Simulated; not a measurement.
{"formula": "K7LiSi8", "space_group": "Pa-3", "property": "elastic stiffness", "method": {"name": "r²SCAN, from the stresses under strains of about 1% with the atoms relaxed, at 0 K", "program": "dft", "known_error": "In our tests of r²SCAN on semiconductors and insulators without moments, the bulk modulus was typically 6% from the measured one (167 crystals), and the shear modulus 4%, mostly too high (57)."}, "notes": ["The constants are the independent ones, in Voigt's notation.", "The first three moduli are a polycrystal's, as Hill's means of Reuss's and Voigt's bounds, and they give the sound speeds and the Debye temperature. The hydrostatic bulk modulus is a single crystal's, in the limit of zero pressure. The minimum conductivity is Cahill's estimate of what vibrations alone would carry in the same solid fully disordered, at high temperature, and isn't the crystal's.", "An elastically stable crystal can still have unstable vibrations.", "The remaining notes are on the crystal's structure and ground state.", "The gap in r²SCAN is typically 20 to 30% too narrow, by our tests."], "structure": {"cell": {"a": 12.494}, "sites": [["K", "4a", 0, 0, 0], ["K", "24d", 0.0432, 0.226, 0.3107], ["Li", "4b", 0.5, 0.5, 0.5], ["Si", "8c", 0.3043, 0.3043, 0.3043], ["Si", "24d", 0.0534, 0.6983, 0.9318]], "relaxed_in": "r²SCAN", "starting_structure": "a calculated one from the Materials Project"}, "values": {"bulk_modulus_GPa": 19.3, "shear_modulus_GPa": 10.1, "young_modulus_GPa": 25.8, "poisson_ratio": 0.28, "elastically_stable": true, "elastic_constants_GPa": {"C11": 32.0, "C12": 12.9, "C44": 10.5}, "density_g_per_cm3": 1.72, "hydrostatic_bulk_modulus_GPa": 19.3, "bulk_modulus_bounds_GPa": [19.3, 19.3], "shear_modulus_bounds_GPa": [10.1, 10.1], "universal_anisotropy_index": 0.03, "bulk_over_shear_modulus": 1.91, "young_moduli_along_x_y_z_GPa": [24.6, 24.6, 24.6], "linear_compressibilities_along_x_y_z_per_TPa": [17.3, 17.3, 17.3], "longitudinal_sound_speed_km_per_s": 4.36, "transverse_sound_speed_km_per_s": 2.42, "mean_sound_speed_km_per_s": 2.7, "debye_temperature_K": 257, "minimum_lattice_thermal_conductivity_W_per_m_K": 0.52}, "ground_state": {"method": "r²SCAN", "program": "dft", "energy_above_hull_meV_per_atom": 0, "magnetic_order": "none"}, "run_times": {"this_property": ["r²SCAN relaxation in a fixed cell for the elastic constants, 3 runs (64 atoms, 3×3×3 k-mesh): from 24 s (3 steps) to 69 s (4 steps) on 16 vCPUs (AMD EPYC), summing to 2.7 min."]}}